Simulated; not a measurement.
{"formula": "Ta4Ru5Ga", "space_group": "P4/mmm", "property": "relaxed structure and formation energy", "method": {"name": "r²SCAN", "program": "dft", "known_error": "On alloys and other crystals with few anions or none in our tests, it missed measured formation enthalpies by 0.05 eV per atom and volumes by 1.5% on average. Its competing phases and elements may have used any of our builds. Put on one zero, their energies agreed within 0.13 meV per atom in nine of ten, but about one magnetic run in fifty ended in another state."}, "notes": ["A learned potential took the relaxation's first steps, and DFT finished it. No distortion of lower symmetry was looked for, except any that an order of spins or orbitals brings, so the crystal may be unstable against one.", "The values with spin–orbit coupling rest on a further run, with no atom moved and the spins started along c. All the others leave it out.", "The hull is built from a list of measured and predicted phases of these elements, in the same method. Most of those were relaxed by a learned potential and then loosely by DFT, which in a few left the potential's cell as it was.", "In our tests the cohesive energies of 22 transition metals missed by 0.4 eV per atom on average, and a compound carries its elements' errors in proportion.", "The states at the Fermi level are averaged over about 0.1 eV.", "A label such as Ta1 counts that element's sites, in the structure's order.", "The formation energy is relative to bcc Ta, hcp Ru and α-Ga.", "Our list of phases has no other structure of this formula, so none was compared."], "caution": "Some of these results are doubtful; see the notes after them.", "structure": {"cell": {"a": 3.079, "c": 16.138}, "sites": [["Ta", "2g", 0, 0, 0.1046], ["Ta", "2g", 0, 0, 0.3108], ["Ru", "1c", 0.5, 0.5, 0], ["Ru", "2h", 0.5, 0.5, 0.2126], ["Ru", "2h", 0.5, 0.5, 0.4067], ["Ga", "1b", 0, 0, 0.5]], "relaxed_in": "r²SCAN", "before_relaxation": {"source": "a calculated one from the Alexandria database", "space_group": "P4/mmm", "cell": {"a": 3.185, "c": 15.429}, "sites": [["Ta", "2g", 0, 0, 0.1026], ["Ta", "2g", 0, 0, 0.3066], ["Ru", "1c", 0.5, 0.5, 0], ["Ru", "2h", 0.5, 0.5, 0.2027], ["Ru", "2h", 0.5, 0.5, 0.4038], ["Ga", "1b", 0, 0, 0.5]]}}, "values": {"formation_energy_eV_per_atom": -0.431, "energy_above_hull_meV_per_atom": 89, "cohesive_energy_eV_per_atom": 7.05, "band_gap_eV": 0.0, "states_at_fermi_level_per_eV_per_atom": 0.61, "unenhanced_sommerfeld_coefficient_mJ_per_K2_per_mol_of_atoms": 1.43, "density_g_per_cm3": 14.09, "volume_Å3_per_atom": 15.3, "magnetic_order": "ferromagnetic", "kind_of_order_is_decided_in_this_method": false, "net_moment_μB_per_formula_unit": 0.69, "formation_energy_with_spin_orbit_eV_per_atom": -0.439, "band_gap_with_spin_orbit_eV": 0.0, "states_at_fermi_level_with_spin_orbit_per_eV_per_atom": 0.62, "dimensions_of_bonding": 3, "is_polar": false, "nearest_neighbours_Å": {"Ru–Ga": 2.65, "Ta–Ru": 2.67}, "neighbours": {"Ta1": "8 Ru (4 at 2.76 and 4 at 2.79 Å) and 6 Ta (4 at 3.08, 1 at 3.33 and 1 at 3.38 Å)", "Ta2": "8 Ru (4 at 2.67 and 4 at 2.69 Å), 1 Ga at 3.05 Å and 5 Ta (4 at 3.08 and 1 at 3.33 Å)", "Ru1": "8 Ta at 2.76 Å and 4 Ru at 3.08 Å", "Ru2": "8 Ta (4 at 2.69 and 4 at 2.79 Å) and 5 Ru (4 at 3.08 and 1 at 3.13 Å)", "Ru3": "4 Ga at 2.65 Å, 4 Ta at 2.67 Å and 6 Ru (1 at 3.01, 4 at 3.08 and 1 at 3.13 Å)", "Ga": "8 Ru at 2.65 Å, 2 Ta at 3.05 Å and 4 Ga at 3.08 Å"}, "lowest_mixture_of_other_formulas": [{"formula": "TaRu", "space_group": "P2/m", "share_of_atoms": 0.6, "formation_energy_eV_per_atom": -0.429, "structure_is_from": "our own calculations"}, {"formula": "Ru2TaGa", "space_group": "Fm-3m", "share_of_atoms": 0.4, "formation_energy_eV_per_atom": -0.656, "structure_is_from": "the Materials Project"}], "energy_above_that_mixture_meV_per_atom": 89}, "notes_on_the_results": {"notes": ["Another state ties with parallel spins, which are shown by convention.", "The magnetic order is undecided, since the lowest states are too close to rank with confidence. DFT often gives a metal weak moments that the real one lacks, so this one's may not be real."]}, "run_times": {"relaxation_and_ground_state": ["The learned potential PET-MAD, first guess at the structure, which DFT may not use (10 atoms): 13 s on 4 vCPUs (Intel Xeon).", "r²SCAN single point, 7 runs (10 atoms): from 6 s (256 k-points, light settings) to 36 s (576 k-points, spin-polarised) on 4 vCPUs (AMD EPYC), summing to 2.2 min.", "r²SCAN single point, 10 runs (20 atoms, spin-polarised): from 11 s (128 k-points, light settings) to 30 s (288 k-points) on 16 vCPUs (AMD EPYC), summing to 3.2 min.", "r²SCAN relaxation, 6 runs: from 8 s (10 atoms, 288 k-points, 4 steps) to 47 s (20 atoms, 288 k-points, spin-polarised, 4 steps) on 16 vCPUs (AMD EPYC), summing to 2.2 min.", "r²SCAN single point with band energies (10 atoms, 576 k-points, bands at 162 k-points, spin-polarised): 20 s on 16 vCPUs (AMD EPYC).", "r²SCAN single point with density of states (10 atoms, 162 k-points, 1,296-point k-mesh for the density of states, spin-polarised): 17 s on 16 vCPUs (AMD EPYC).", "r²SCAN+SOC single point with density of states (10 atoms, 162 k-points, 1,296-point k-mesh for the density of states): 46 s on 16 vCPUs (AMD EPYC).", "Together these used 2.0 vCPU-hours."]}}